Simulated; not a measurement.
{"formula": "CeBeH5", "space_group": "Imm2", "property": "band gap", "method": {"name": "HSE06, without phonons or spin–orbit coupling", "program": "dft", "known_error": "In our tests HSE06 closed several narrow gaps, of up to 0.3 eV, and an optical one of 0.75 eV. A zero can also be false where the real crystal has a lower symmetry."}, "notes": ["The run keeps the crystal's symmetry, so it could miss a gap that needs orbitals or charges to order.", "The remaining notes are on the crystal's structure and ground state.", "r²SCAN leaves the 4f electron of trivalent Ce at the Fermi level, which can make an insulator a metal. A partly filled 4f shell has several states in r²SCAN, and a calculation can end in one that is up to 0.1 eV per atom above the lowest.", "r²SCAN can give a metal moments that are too large, or that the real one lacks, and can choose the wrong order."], "caution": "The crystal's structure or ground state is in some doubt; see the notes after the results.", "structure": {"cell": {"a": 4.664, "b": 6.418, "c": 3.823}, "sites": [["Ce", "2a", 0, 0, 0], ["Be", "2b", 0, 0.5, 0.0487], ["H", "2b", 0, 0.5, 0.4361], ["H", "8e", 0.2388, 0.3397, 0.9919]], "relaxed_in": "r²SCAN", "starting_structure": "a guess, made by putting other elements into another crystal's structure, and relaxing or resizing it with learned potentials"}, "values": {"band_gap_eV": 0.0}, "ground_state": {"method": "r²SCAN", "program": "dft", "energy_above_hull_meV_per_atom": 3, "band_gap_eV": 0.0, "magnetic_order": "ferromagnetic", "kind_of_order_is_decided_in_this_method": false}, "notes_on_the_results": {"notes": ["Neither spin has a gap at the Fermi level in HSE06.", "The remaining notes are on the crystal's structure and ground state.", "The magnetic order is undecided, since the lowest states are too close to rank with confidence."]}, "run_times": {"this_property": ["HSE06 single point with band energies, 2 runs (7 atoms, 7×7×7 k-mesh, bands at 13 k-points, spin-polarised): 1.9 to 4.3 min each on 16 vCPUs.", "PBEsol+U single point, 2 runs (7 atoms, 48 k-points, spin-polarised): 5 to 6 s each on 4 vCPUs (Intel Xeon).", "PBEsol+U search for the lowest filling of the orbitals (7 atoms, 48 k-points, spin-polarised, light settings): 5 s on 4 vCPUs (Intel Xeon).", "Together these used 1.7 vCPU-hours."]}}